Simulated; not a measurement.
{"reaction": "BCl2(NHEt) → BCl2 + NHEt", "what": "Loss of NHEt from dichloro(ethylamino)borane as a radical, in the gas", "ligands": {"NHEt": "ethylamido"}, "about": "Each species is calculated as one uncharged molecule in vacuum, in its lowest form found, whatever its form in a real solid, liquid or vapour. Molecules are chosen to fill series, and some have never been made.", "series": ["Loss of NHEt from MCl2(NHEt) as a radical, in the gas", "Loss of X from BCl2X as a radical, in the gas"], "method": {"program": "The DFT code, in Gaussian basis sets, with all electrons and scalar relativity (X2C).", "structures": "Shapes, conformers and spins were searched with the learned potential OrbMol-v2. The lowest few of each spin were then relaxed in PBE0-D3(BJ), which also gave the harmonic vibrations. That used x2c-TZVPPall on C and H, and the energies' basis on other atoms.", "energies": "Single points on those structures, each with a search for lower electronic states, in x2c-TZVPPall (quadruple zeta from K on) with added diffuse functions, and with no counterpoise correction. Open shells are unrestricted, and so is a singlet where that lowers it. Each species has the spin that is lowest in ωB97M-V, which is the main method. ωB97M(2) is a double hybrid.", "CCSD(T)": "On restricted Hartree–Fock orbitals, in x2c-TZVPPall, plus MP2's change on going to x2c-QZVPPall with added diffuse functions. Hf to Hg instead have cc-pwCVTZ-PP and cc-pwCVQZ-PP, with core potentials. The valence is correlated, with any shells just under it, and the rest is frozen. It isn't extrapolated to a complete basis.", "thermal_terms": "An ideal gas at 1 bar, of rigid rotors with PBE0-D3(BJ)'s unscaled harmonic vibrations. The entropy of modes under about 100 cm⁻¹ is damped by Grimme's formula. Only one conformer counts, so entropies and free energies of floppy molecules are rough. All the methods share these terms, and the spin–orbit shift.", "charges_and_bond_orders": "Intrinsic charges and spin populations come from the DFT code's own form of intrinsic atomic orbitals, and bond orders are Wiberg–Mayer indices in similar orbitals.", "spin_orbit_coupling": "Only degenerate radicals' first-order lowering is counted, from their PBE0 orbitals, or for a free atom from the DFT code's built-in PBE atom."}, "check_against_measurements": "This reaction counts as unchecked, as the check had too few cases like it. On 36 measured main-group bond enthalpies (nearly all to H, halogens or alkyls, and none of them to Ga or In), ωB97M-V is off by a mean of 10 kJ/mol (3.1%), and passes the marks that were set beforehand.", "check_of_the_search": "Of 139 random reactions that were searched again, with 2.5 times the effort and other random starts, 0 of 263 species and 2 of 32 saddles came out over 4 kJ/mol lower. The largest fall in a barrier was 41 kJ/mol (13%). The reaction enthalpies moved by a mean of 0.1 kJ/mol (0.04%). That leaves out 1 whose repeat hadn't ended.", "products_less_reactants": {"enthalpy_at_298_K_kJ_per_mol": {"ωB97M-V": 553.1, "PBE0-D3(BJ)": 531.4, "r²SCAN-D4": 510.1, "ωB97M(2)": 554.0, "CCSD(T)": 545.3}, "agreement": "The 5 values agree on its sign. They span 44 kJ/mol, or 8% of ωB97M-V's.", "its_parts_kJ_per_mol": {"ωB97M-V electronic energy": 572.7, "spin–orbit shift": 0.0, "PBE0-D3(BJ) zero-point energy": -23.0, "heating to 298 K": 3.5}, "PBE0-D3(BJ)_entropy_at_298_K_J_per_mol_K": 180, "ωB97M-V_Gibbs_energy_at_1_bar_kJ_per_mol": {"298 K": 499, "500 K": 462, "700 K": 424}, "D3(BJ)_dispersion's_part_of_PBE0's_value_kJ_per_mol": 9.4}, "the_broken_bond_in_PBE0-D3(BJ)": {"ligand": "NHEt", "distances_Å": {"B–N": 1.383}, "bond_order": 1.34, "relaxed_force_constant_N_per_m": 687, "ligand's_intrinsic_charge_e": 0.01, "ligand's_Bader_charge_e": -0.68, "electronic_energy_to_part_the_unrelaxed_fragments_kJ_per_mol": 567, "their_relaxation_afterwards_kJ_per_mol": {"the rest": -7, "the ligand": -10}}, "ceilings_on_the_rate": {"method": "A rough ceiling, as no path was searched: the equilibrium constant, times the rate at which the two products would rejoin if every collision of hard spheres 5 Å across did so, and at most kT/h. A barrier to rejoining, a change of spin or the need to line up makes the real rate lower, perhaps by powers of ten. It's the forward rate alone, in the high-pressure limit, so a small molecule at a reactor's pressure can be far slower, and a surface far faster. The rates aren't checked against measurements, and an error of 10 kJ/mol changes one 8-fold at 300 °C. The methods share their entropies, whose error can be tenfold too, and isn't in the spread.", "200 °C": {"log10_of_the_rate_per_s": {"ωB97M-V": -41.7, "PBE0-D3(BJ)": -39.3, "r²SCAN-D4": -36.9, "ωB97M(2)": -41.8, "CCSD(T)": -40.8}, "spread_across_methods_in_powers_of_ten": 4.8, "in_ωB97M-V": {"set_by": "the products' parting", "ΔH_kJ_per_mol": 553, "log10_of_the_prefactor_of_exp(−ΔH/RT)_per_s": 19.4}}, "300 °C": {"log10_of_the_rate_per_s": {"ωB97M-V": -31.0, "PBE0-D3(BJ)": -29.0, "r²SCAN-D4": -27.1, "ωB97M(2)": -31.1, "CCSD(T)": -30.3}, "spread_across_methods_in_powers_of_ten": 4.0, "in_ωB97M-V": {"set_by": "the products' parting", "ΔH_kJ_per_mol": 552, "log10_of_the_prefactor_of_exp(−ΔH/RT)_per_s": 19.3}}, "400 °C": {"log10_of_the_rate_per_s": {"ωB97M-V": -23.5, "PBE0-D3(BJ)": -21.8, "r²SCAN-D4": -20.2, "ωB97M(2)": -23.6, "CCSD(T)": -22.9}, "spread_across_methods_in_powers_of_ten": 3.4, "in_ωB97M-V": {"set_by": "the products' parting", "ΔH_kJ_per_mol": 552, "log10_of_the_prefactor_of_exp(−ΔH/RT)_per_s": 19.3}}}, "species": [{"species": "BCl2(NHEt)", "name": "dichloro(ethylamino)borane", "formula": "C2H6BCl2N", "spin": "singlet", "starts_relaxed": {"by the learned potential": 32, "by DFT, until clearly higher": 2}, "in_PBE0-D3(BJ)": {"bonds_to_the_centre": [{"ligand": "Cl", "count": 2, "distances_Å": {"B–Cl": 1.763}, "bond_order": 1.11, "relaxed_force_constant_N_per_m": 330, "ligand's_intrinsic_charge_e": -0.12}, {"ligand": "NHEt", "count": 1, "distances_Å": {"B–N": 1.383}, "bond_order": 1.34, "relaxed_force_constant_N_per_m": 687, "ligand's_intrinsic_charge_e": 0.01}], "angles_degrees": {"Cl–B–Cl": [119], "Cl–B–N": [119, 122]}, "centre's_charge_e": {"intrinsic": 0.23, "Bader": 2.13}, "dipole_moment_D": 3.13, "highest_filled_level_eV": -7.92, "orbital_gap_eV": 7.56, "zero_point_energy_kJ_per_mol": 239.0, "entropy_at_298_K_J_per_mol_K": 366, "strongest_harmonic_infrared_bands_[cm⁻¹,km/mol]": [[652, 77], [946, 206], [1168, 74], [1327, 128], [1549, 288]], "atoms_Å": "B 0.000 0.000 0.000; Cl 0.650 -1.363 0.911; Cl -1.337 0.923 0.694; C 2.818 0.673 -2.037; C 1.607 -0.238 -1.964; N 0.507 0.360 -1.235; H 3.192 0.897 -1.037; H 2.572 1.618 -2.527; H 3.620 0.199 -2.608; H 1.268 -0.496 -2.971; H 1.866 -1.172 -1.467; H 0.093 1.163 -1.681"}}, {"species": "BCl2", "name": "boron dichloride", "formula": "BCl2", "spin": "doublet", "⟨S²⟩_in_ωB97M-V": 0.752, "starts_relaxed": {"by the learned potential": 8, "by DFT, until clearly higher": 3}, "in_PBE0-D3(BJ)": {"bonds_to_the_centre": [{"ligand": "Cl", "count": 2, "distances_Å": {"B–Cl": 1.719}, "bond_order": 1.35, "relaxed_force_constant_N_per_m": 373, "ligand's_intrinsic_charge_e": -0.01}], "angles_degrees": {"Cl–B–Cl": [125]}, "centre's_charge_e": {"intrinsic": 0.02, "Bader": 1.42}, "centre's_intrinsic_spin_population": 0.88, "dipole_moment_D": 0.28, "highest_filled_level_eV": -6.45, "orbital_gap_eV": 4.4, "zero_point_energy_kJ_per_mol": 11.9, "entropy_at_298_K_J_per_mol_K": 270, "strongest_harmonic_infrared_bands_[cm⁻¹,km/mol]": [[282, 1], [703, 19], [1008, 388]], "atoms_Å": "B 0.000 0.000 0.000; Cl -1.614 -0.338 0.486; Cl 0.955 -0.980 -1.041"}}, {"species": "NHEt", "name": "ethylaminyl radical", "formula": "C2H6N", "smiles": "CC[NH]", "spin": "doublet", "⟨S²⟩_in_ωB97M-V": 0.754}], "run_times": ["search over shapes, conformers and spins, with the learned potential OrbMol-v2, 3 runs (3 to 12 atoms): 9 to 96 s each on 4 vCPUs (AMD EPYC, Intel Xeon).", "PBE0-D3(BJ) relaxations and vibrations, in the DFT code, 3 runs (3 to 12 atoms): 27 to 149 s each on 4 vCPUs (AMD EPYC, Intel Xeon).", "single points in four functionals, with PBE0's charges and bond orders, in the DFT code, 3 runs (3 to 12 atoms): 13 to 79 s each on 4 vCPUs (AMD EPYC).", "CCSD(T) in a triple-zeta basis, and MP2 in a quadruple-zeta one, in the DFT code (12 atoms): 50 s on 16 vCPUs (AMD EPYC).", "CCSD(T) in a triple-zeta basis, and MP2 in a quadruple-zeta one, in the DFT code (3 atoms): 8 s on 4 vCPUs (AMD EPYC).", "CCSD(T) in a triple-zeta basis, and MP2 in a quadruple-zeta one, in the DFT code (9 atoms): 43 s on 8 vCPUs (AMD EPYC).", "PBE0-D3(BJ) single points of the two unrelaxed fragments, in the DFT code (3 atoms): 8 s on 4 vCPUs (AMD EPYC)."]}